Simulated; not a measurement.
{"formula": "YPd5Si", "space_group": "P4/mmm", "property": "electric field gradients and quadrupole couplings", "method": {"name": "r²SCAN", "program": "our DFT code", "known_error": "In our tests on 74 crystals, 83 quadrupole couplings of various elements lay typically 10% from the measured ones, and within 25% four times in five, though small ones can be far off."}, "notes": ["The gradients are for atoms at rest. Vzz is the tensor's principal value of largest size. A coupling is the size of eQVzz/h, for the isotope's tabulated quadrupole moment Q (Stone, IAEA, INDC(NDS)-0833, 2021). A site's number counts its element's sites in the structure's order."], "caution": "Some of these results are doubtful; see the notes after them.", "structure": {"cell": {"a": 4.009, "c": 7.101}, "sites": [["Y", "1a", 0, 0, 0], ["Pd", "1c", 0.5, 0.5, 0], ["Pd", "4i", 0, 0.5, 0.3016], ["Si", "1d", 0.5, 0.5, 0.5]], "relaxed_in": "r²SCAN", "starting_structure": "a calculated one from the Alexandria database"}, "values": {"sites": {"Y": {"Vzz_1e21_V_per_m2": -2.15, "asymmetry": 0.0}, "Pd1": {"Vzz_1e21_V_per_m2": -13.5, "asymmetry": 0.0, "Vzz_axis": "along c", "isotope": "105Pd", "quadrupole_coupling_size_MHz": 215, "highest_NQR_line_MHz": 64.5}, "Pd2": {"Vzz_1e21_V_per_m2": -2.93, "asymmetry": 0.12, "Vzz_axis": "at right angles to c", "isotope": "105Pd", "quadrupole_coupling_size_MHz": 46.8, "highest_NQR_line_MHz": 14.0}, "Si": {"Vzz_1e21_V_per_m2": 0.12, "asymmetry": 0.0}}}, "ground_state": {"method": "r²SCAN", "program": "our DFT code", "energy_above_hull_meV_per_atom": 0, "magnetic_order": "none"}, "notes_on_the_results": {"notes": ["By Löwdin's projections, Pd1's d orbitals hold 9.37 electrons, and dxy + dx²−y² − (dxz + dyz)/2 − dz² is −0.02, with z along the axis of Vzz; Pd2's d orbitals hold 9.33 electrons, and dxy + dx²−y² − (dxz + dyz)/2 − dz² is +0.09, with z along the axis of Vzz. These counts move charge from anions to cations, so they compare only between sites with like neighbours, and to about 0.03 electron. A positive imbalance makes Vzz more positive, but uneven p orbitals, which aren't counted, often outweigh it.", "The gradient at Pd1 and Pd2 is what is left of large parts that cancel. In our repeats of gradients over 0.3 × 10²¹ V/m² that passed our other checks, our DFT code's and VASP's sizes differed by over a quarter at 3 of 36 sites of Pd and 12 of 55 of Pt.", "At Y and Si, a coarser mesh of k-points may change the gradient by up to a quarter, or by 0.04 × 10²¹ V/m² where it is small."]}, "run_times": {"this_property": ["Our DFT code, r²SCAN single point with electric field gradients (7 atoms, 3,200 k-points): 13 s on 16 vCPUs (AMD EPYC).", "Our DFT code, r²SCAN single point with electric field gradients (7 atoms, 1,536 k-points): 24 s on 4 vCPUs (AMD EPYC).", "Our DFT code, r²SCAN single point (7 atoms, 720 k-points): 19 s on 4 vCPUs (AMD EPYC).", "Together these used 6.3 vCPU-minutes."]}}